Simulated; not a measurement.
{"formula": "Cs3Fe2S4", "space_group": "Pnma", "property": "orbital make-up of the electronic states", "method": {"name": "r²SCAN+rVV10, with Löwdin's projections of the states", "program": "our DFT code", "known_error": "In our tests on 61 crystals, our DFT code and VASP agreed within 0.05 eV on a centre and 1 point on a share nine times in ten, but another choice of orbitals often changes a share by 10 to 60% of itself, and typically moves a centre by 0.1 eV, or by 0.3 for an early metal's d and 0.7 for a metal's p."}, "notes": ["Our DFT code projects the states on free atoms' orbitals, made orthogonal by Löwdin's method, and our own script averages over energy, so counts and shares are approximate.", "A shell's centre is the mean energy of the middle 80% of its filled states, over all its element's atoms, and its marks are the means around their 10% and 90% points. Its count includes its share of the bonds, so a formally empty shell has one too.", "Energies are from the valence-band top, and states are counted down to −12 eV, or −17 for Cs 5p and S 3p. A shell may have gaps between its marks, so its centre is a mean and needn't be a level. Weight in a distant band can pull a mark far out, and the centre too.", "The shares of the highest filled and the lowest empty state are means over any states that are degenerate with them. Those within 0.3 eV can differ, since a flatter band nearby can outweigh that state.", "The rest of the states lies in shells that aren't named, such as most elements' outer s, or in no orbital, as between the atoms. Most metals' empty p shells aren't projected on, so their neighbours' counts and shares take in part of that weight.", "The empty d shell of Cs isn't projected on, so the other atoms' shares take in part of that weight.", "These states are calculated without spin–orbit coupling, which would split Cs 5p.", "The remaining notes are on the crystal's structure and ground state.", "Without a U, the gap in r²SCAN+rVV10 of a compound with moments on an open d shell can be several times too narrow.", "r²SCAN+rVV10 can choose the wrong magnetic order, or give one to a crystal that really has none."], "structure": {"cell": {"a": 7.499, "b": 10.987, "c": 12.93}, "sites": [["Cs", "4c", 0.0113, 0.25, 0.0561], ["Cs", "8d", 0.1045, 0.0294, 0.7868], ["Fe", "8d", 0.0097, 0.6285, 0.5074], ["S", "4c", 0.0431, 0.25, 0.3498], ["S", "4c", 0.3981, 0.25, 0.8719], ["S", "8d", 0.2299, 0.0133, 0.5363]], "relaxed_in": "r²SCAN+rVV10", "starting_structure": "a calculated one from the Materials Project"}, "values": {"filled_shells": {"Cs 5p": {"electrons_per_atom": 6.0, "centre_eV": -8.68, "lower_mark_eV": -9.2, "upper_mark_eV": -8.2}, "Fe 3d": {"electrons_per_atom": 6.3, "centre_eV": -3.25, "lower_mark_eV": -4.6, "upper_mark_eV": -0.5}, "S 3p": {"electrons_per_atom": 5.1, "centre_eV": -2.38, "lower_mark_eV": -4.4, "upper_mark_eV": -0.7}}, "shares_within_0.3_eV_of_the_valence_band_top_percent": {"Fe 3d": 56, "S 3p": 38, "the rest": 5}, "shares_within_0.3_eV_of_the_conduction_band_bottom_percent": {"Fe 3d": 74, "S 3p": 18, "the rest": 8}, "shares_of_the_highest_filled_state_percent": {"Fe 3d": 73, "S 3p": 21, "the rest": 6}, "shares_of_the_lowest_empty_state_percent": {"Fe 3d": 83, "S 3p": 9, "the rest": 7}}, "ground_state": {"method": "r²SCAN+rVV10", "program": "our DFT code", "energy_above_hull_meV_per_atom": 0, "magnetic_order": "antiferromagnetic"}, "notes_on_the_results": {"notes": ["The highest energy at which Cs 5p holds most of the states is −8.09 eV, and the next band begins 3.00 eV above that."]}, "run_times": {"this_property": ["Our DFT code, r²SCAN+rVV10 single point with density of states (36 atoms, 36 k-points, 200-point k-mesh for the density of states, spin-polarised): 11 min on 16 vCPUs (AMD EPYC)."]}}